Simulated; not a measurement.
{"material": "amorphous SiO₂/largely crystalline HfO₂ with an oxide layer of 50% La and 50% Lu", "family": "dipole layers between amorphous silica and largely crystalline hafnia", "design": {"dopant": "La", "codopant": "Lu", "share": 50}, "added_cations_1e14_per_cm2": {"La": 3.63, "Lu": 3.63}, "method": "Learned potentials made this structure. NEP89 quenched the two films, and PET-MAD relaxed them, and then, with every mass set to 25 u, melted the middle of the stack at 5000 K, held it at 3200 K for 4.5 ps, cooled it to 1400 K in 9 ps and then to 100 K, and relaxed it. r²SCAN at 500 eV (PAW, Γ point, dipole correction) then relaxed it for up to 12 steps, towards 0.12 eV/Å. Atoms tagged 0 stayed where the potentials put them, and those tagged 2 moved as one body. The undoped stacks' and crystalline oxides' values were calculated beforehand in the DFT code, with the same PAW files. A threshold shift is the vacuum step of a blank, which is the same stack with a layer of HfO₂, less this stack's.", "check_against_measurements": "This method missed its check: for six elements, differences between mean shifts were 0.32 V off, where 0.25 was allowed and predicting no change gives 0.44. That supports a large change's direction, and not its size. The other quantities are unchecked. No measured shift was compared for Lu.", "limits": "There is no silicon channel, gate metal or fixed charge, and the layer was put at the interface by hand. The potentials have no explicit long-range electrostatics. PET-MAD's energies favour large dipoles more than r²SCAN's do, so it probably exaggerates differences between layers. The slab's free faces can set its gap. The melt's height is fixed by an assumed volume for each oxide, which the added thickness mostly repeats.", "note": "This is one small glass. Its step scatters from glass to glass by 0.6 to 1.2 V, depending on the layer, so only the mean of many is a prediction. A state's shares are as the DFT code divides it among the atoms, and another division would give other shares.", "zero_of_the_shifts": "The blank only adds HfO₂ to HfO₂, which should shift nothing, yet its vacuum step lies 0.26 ± 0.05 V from that of the stack with no layer, for an unknown cause. So the zero of these shifts is unsure by about that much, and those from the blank were mostly more negative than the measured ones.", "threshold_shift_of_all_cells_V": {"mean": -0.413, "standard_error": 0.068, "cells": 128, "mean_from_the_stack_with_no_layer": -0.148}, "r2SCAN": {"vacuum_step_hafnia_less_silica_eV": -2.321, "slab_gap_eV": 3.367, "highest_filled_state_shares": {"Si": 0.02, "O": 0.93, "Hf": 0.0, "Lu": 0.03, "La": 0.02}, "lowest_empty_state_shares": {"Si": 0.0, "O": 0.43, "Hf": 0.55, "Lu": 0.01, "La": 0.01}, "threshold_shift_V": 0.917, "largest_force_left_eV_per_angstrom": 0.08, "dopants": {"La": {"effective_coordination_number": 5.52, "oxygen_bond_angstrom": 2.441, "share_of_its_oxygens_on_Si": 0.43, "share_of_its_oxygens_on_Hf": 0.76}, "Lu": {"effective_coordination_number": 4.91, "oxygen_bond_angstrom": 2.204, "share_of_its_oxygens_on_Si": 0.38, "share_of_its_oxygens_on_Hf": 0.62}}, "Si_O_Si_bridges": 37, "oxygens_on_one_Si": 22, "O_O_bonds": 0}, "structure_from_the_learned_potentials": {"cell_angstrom": [10.5, 10.5, 29.0], "elements": "Si O Si O O Si Si O Si O O O O Si O Si O O O O Si O Si O O Si Si Si O O O O Si O O Si O O O Si O O O Si O Si O O O O O O O Si Si O O O O O O O Si Si Si O Si O O Si O O O Hf O O O Hf Hf O Hf O O O O O O O O O O Hf O O O Hf O O O Hf O O O O O Hf O O O Hf O Hf O Hf Hf O Hf O O O O O Hf Hf O Hf Hf O O O Hf O Hf Hf O O Hf O O O Hf O Hf Hf Lu La Lu O Lu O O O O O O La La O Lu O O O La O", "tags": "00001100011011111111101000011110101011010100110101001100111000000000110012211121221212212221111111212211222122122122121112221111221221122122211111111111111111111111", "positions_angstrom": [[4.75, 7.036, 8.494], [2.42, 5.132, 5.748], [0.911, 1.338, 6.013], [9.968, 1.146, 5.244], [0.742, 8.31, 16.025], [7.204, 5.552, 9.14], [4.015, 5.354, 6.125], [6.361, 6.863, 8.704], [9.177, 10.267, 5.677], [9.973, 7.812, 9.329], [1.534, 0.976, 19.923], [8.077, 5.046, 7.846], [9.473, 4.402, 19.414], [7.21, 10.313, 10.94], [6.174, 4.454, 9.734], [8.871, 7.663, 10.507], [2.064, 0.29, 16.005], [3.036, 4.623, 17.397], [4.451, 0.845, 9.116], [1.936, 8.748, 9.605], [1.968, 4.801, 9.236], [4.184, 5.686, 7.734], [2.874, 8.023, 10.779], [8.884, 2.545, 7.958], [4.571, 6.675, 5.337], [6.017, 2.934, 6.1], [1.333, 4.062, 6.341], [9.986, 1.03, 11.259], [9.725, 7.532, 11.887], [5.223, 5.316, 11.953], [3.34, 9.172, 11.822], [9.097, 10.41, 7.317], [3.153, 1.173, 15.14], [2.568, 8.235, 5.356], [4.706, 2.8, 11.328], [8.727, 3.839, 6.985], [7.762, 8.839, 10.466], [7.001, 0.84, 9.672], [7.56, 3.459, 5.896], [2.505, 3.168, 17.216], [10.188, 4.301, 6.348], [8.543, 0.319, 11.868], [1.618, 2.688, 5.507], [0.97, 7.788, 8.709], [1.678, 6.333, 8.742], [9.924, 4.717, 14.422], [4.386, 8.223, 7.433], [4.742, 0.85, 15.382], [6.209, 0.022, 7.352], [9.804, 0.761, 9.706], [0.701, 8.116, 7.175], [10.209, 9.089, 5.156], [0.834, 4.572, 10.397], [2.927, 0.714, 19.103], [6.171, 10.5, 5.722], [0.667, 1.459, 7.612], [3.4, 4.542, 9.961], [9.366, 7.453, 18.91], [4.103, 7.347, 9.945], [5.818, 1.536, 5.261], [7.659, 10.104, 5.147], [1.819, 3.884, 7.863], [4.148, 8.184, 5.811], [5.887, 1.155, 8.462], [1.2, 8.951, 5.87], [4.926, 4.071, 5.708], [9.696, 1.158, 8.203], [5.078, 9.391, 5.221], [8.211, 6.155, 10.304], [4.841, 4.295, 10.763], [1.77, 10.483, 5.882], [5.759, 2.565, 7.671], [6.691, 4.086, 20.243], [4.295, 2.464, 23.429], [0.295, 9.468, 21.841], [4.281, 4.771, 19.632], [9.747, 5.541, 15.8], [5.332, 9.435, 19.692], [6.961, 7.714, 22.326], [5.976, 4.849, 15.187], [4.297, 5.963, 23.428], [3.152, 0.715, 23.851], [6.852, 0.345, 20.227], [5.594, 7.712, 23.799], [2.859, 2.689, 15.701], [0.297, 5.966, 21.84], [5.545, 9.466, 21.842], [0.832, 5.135, 13.683], [0.342, 4.214, 23.796], [8.071, 2.464, 22.037], [8.073, 5.964, 22.036], [4.975, 2.856, 19.776], [6.87, 7.897, 20.226], [3.303, 2.16, 18.331], [6.786, 5.527, 18.036], [5.944, 6.082, 19.765], [5.962, 10.27, 11.939], [6.951, 2.759, 13.66], [8.401, 4.214, 23.848], [0.094, 6.131, 19.759], [5.542, 2.465, 21.842], [3.153, 7.715, 23.85], [9.135, 1.85, 18.943], [4.486, 7.453, 19.491], [0.292, 2.463, 21.838], [9.546, 2.463, 23.425], [3.15, 4.215, 23.853], [0.976, 2.83, 17.692], [5.592, 4.213, 23.798], [9.549, 9.463, 23.429], [5.888, 8.536, 15.045], [9.546, 5.963, 23.426], [0.345, 0.715, 23.798], [2.604, 8.786, 16.472], [1.71, 4.214, 22.325], [2.823, 9.465, 22.038], [2.936, 6.185, 18.711], [5.545, 5.964, 21.841], [7.908, 7.558, 16.283], [1.733, 7.294, 20.152], [0.969, 6.238, 17.956], [8.403, 0.716, 23.853], [4.297, 9.464, 23.427], [6.96, 0.714, 22.327], [3.716, 7.185, 17.073], [0.281, 2.78, 19.654], [0.327, 5.778, 11.91], [10.03, 0.386, 14.283], [2.82, 2.465, 22.04], [2.824, 5.963, 22.039], [7.825, 3.617, 18.434], [5.593, 0.716, 23.8], [1.709, 0.714, 22.324], [8.685, 1.76, 13.564], [6.012, 2.621, 18.155], [8.072, 9.465, 22.045], [1.712, 7.714, 22.324], [7.592, 0.776, 15.306], [8.403, 7.711, 23.852], [0.344, 7.716, 23.797], [6.959, 4.214, 22.324], [2.985, 0.793, 13.568], [7.238, 9.498, 16.229], [9.824, 7.21, 16.874], [6.741, 4.791, 13.247], [1.118, 9.431, 13.443], [5.872, 6.6, 16.27], [0.886, 0.368, 11.643], [6.239, 2.57, 15.712], [9.806, 3.096, 14.638], [8.891, 5.157, 13.205], [8.119, 3.069, 16.632], [3.096, 8.699, 14.615], [6.267, 9.497, 17.947], [1.909, 7.002, 11.627], [3.34, 1.079, 10.961], [9.954, 1.33, 16.443], [9.72, 2.452, 11.942], [4.746, 9.687, 13.617], [4.236, 0.785, 20.084], [1.482, 4.356, 20.165], [3.182, 9.821, 18.341], [8.741, 9.726, 19.537], [9.059, 9.771, 17.251]]}, "structure_after_r2SCAN": {"cell_angstrom": [10.5, 10.5, 29.0], "elements": "Si O Si O O Si Si O Si O O O O Si O Si O O O O Si O Si O O Si Si Si O O O O Si O O Si O O O Si O O O Si O Si O O O O O O O Si Si O O O O O O O Si Si Si O Si O O Si O O O Hf O O O Hf Hf O Hf O O O O O O O O O O Hf O O O Hf O O O Hf O O O O O Hf O O O Hf O Hf O Hf Hf O Hf O O O O O Hf Hf O Hf Hf O O O Hf O Hf Hf O O Hf O O O Hf O Hf Hf Lu La Lu O Lu O O O O O O La La O Lu O O O La O", "tags": "00001100011011111111101000011110101011010100110101001100111000000000110012211121221212212221111111212211222122122122121112221111221221122122211111111111111111111111", "positions_angstrom": [[4.75, 7.036, 8.494], [2.42, 5.132, 5.748], [0.911, 1.338, 6.013], [9.968, 1.146, 5.244], [0.888, 8.224, 15.937], [7.204, 5.551, 9.133], [4.015, 5.354, 6.125], [6.361, 6.863, 8.704], [9.177, 10.267, 5.677], [9.989, 7.783, 9.355], [1.713, 0.884, 19.835], [8.077, 5.046, 7.846], [9.646, 4.314, 19.347], [7.255, 10.306, 10.91], [6.18, 4.446, 9.726], [8.88, 7.642, 10.524], [2.249, 0.204, 16.057], [3.198, 4.534, 17.343], [4.46, 0.839, 9.125], [1.96, 8.744, 9.582], [1.98, 4.801, 9.223], [4.184, 5.686, 7.734], [2.886, 8.018, 10.756], [8.884, 2.545, 7.958], [4.571, 6.675, 5.337], [6.017, 2.934, 6.1], [1.333, 4.062, 6.341], [10.071, 0.93, 11.225], [9.716, 7.509, 11.914], [5.239, 5.309, 11.943], [3.4, 9.143, 11.802], [9.097, 10.41, 7.317], [3.275, 1.089, 15.12], [2.568, 8.235, 5.356], [4.768, 2.799, 11.335], [8.727, 3.839, 6.985], [7.777, 8.82, 10.452], [7.025, 0.842, 9.659], [7.56, 3.459, 5.896], [2.662, 3.082, 17.154], [10.188, 4.301, 6.348], [8.599, 0.288, 11.838], [1.618, 2.688, 5.507], [0.97, 7.788, 8.709], [1.689, 6.334, 8.741], [10.092, 4.629, 14.374], [4.386, 8.223, 7.433], [4.876, 0.801, 15.321], [6.209, 0.022, 7.352], [9.83, 0.7, 9.684], [0.701, 8.116, 7.175], [10.209, 9.089, 5.156], [0.836, 4.565, 10.368], [3.113, 0.631, 19.028], [6.171, 10.5, 5.722], [0.667, 1.459, 7.612], [3.404, 4.523, 9.964], [9.519, 7.342, 18.844], [4.109, 7.313, 9.949], [5.818, 1.536, 5.261], [7.659, 10.104, 5.147], [1.819, 3.884, 7.863], [4.148, 8.184, 5.811], [5.887, 1.155, 8.462], [1.2, 8.951, 5.87], [4.926, 4.071, 5.708], [9.696, 1.158, 8.203], [5.078, 9.391, 5.221], [8.208, 6.137, 10.316], [4.85, 4.292, 10.755], [1.77, 10.483, 5.882], [5.759, 2.565, 7.671], [6.875, 3.998, 20.167], [4.462, 2.376, 23.354], [0.461, 9.38, 21.766], [4.472, 4.675, 19.557], [9.921, 5.472, 15.74], [5.464, 9.347, 19.615], [7.128, 7.626, 22.251], [6.154, 4.762, 15.073], [4.464, 5.875, 23.353], [3.318, 0.627, 23.776], [6.994, 0.285, 20.166], [5.761, 7.625, 23.723], [2.96, 2.614, 15.627], [0.464, 5.878, 21.765], [5.712, 9.379, 21.767], [0.974, 5.071, 13.605], [0.509, 4.126, 23.72], [8.238, 2.376, 21.962], [8.24, 5.876, 21.96], [5.164, 2.761, 19.692], [7.042, 7.809, 20.16], [3.488, 2.064, 18.237], [6.945, 5.443, 17.947], [6.132, 5.995, 19.685], [6.021, 10.264, 11.922], [7.115, 2.669, 13.589], [8.568, 4.126, 23.773], [0.268, 6.041, 19.676], [5.709, 2.377, 21.767], [3.32, 7.627, 23.775], [9.307, 1.76, 18.86], [4.668, 7.358, 19.433], [0.458, 2.375, 21.763], [9.713, 2.375, 23.35], [3.317, 4.127, 23.778], [1.139, 2.748, 17.643], [5.759, 4.125, 23.723], [9.716, 9.375, 23.354], [6.026, 8.482, 15.003], [9.713, 5.875, 23.35], [0.512, 0.627, 23.722], [2.746, 8.67, 16.427], [1.877, 4.126, 22.25], [2.99, 9.377, 21.963], [3.121, 6.092, 18.647], [5.712, 5.876, 21.766], [8.068, 7.471, 16.183], [1.911, 7.203, 20.091], [1.148, 6.179, 17.888], [8.57, 0.628, 23.778], [4.464, 9.377, 23.352], [7.127, 0.626, 22.252], [3.896, 7.094, 17.012], [0.441, 2.693, 19.588], [0.341, 5.746, 11.882], [10.169, 0.284, 14.243], [2.987, 2.377, 21.965], [2.991, 5.875, 21.963], [8.009, 3.519, 18.351], [5.76, 0.628, 23.725], [1.876, 0.626, 22.248], [8.846, 1.682, 13.528], [6.196, 2.528, 18.074], [8.239, 9.377, 21.969], [1.878, 7.626, 22.249], [7.755, 0.706, 15.277], [8.57, 7.624, 23.777], [0.511, 7.628, 23.721], [7.126, 4.126, 22.249], [3.062, 0.689, 13.564], [7.407, 9.416, 16.165], [9.974, 7.143, 16.807], [6.853, 4.685, 13.104], [1.214, 9.26, 13.378], [6.041, 6.508, 16.164], [0.938, 0.202, 11.594], [6.402, 2.503, 15.635], [9.993, 3.011, 14.594], [9.033, 5.062, 13.164], [8.291, 3.018, 16.548], [3.231, 8.611, 14.588], [6.484, 9.406, 17.913], [1.892, 7.041, 11.623], [3.378, 1.09, 10.981], [10.139, 1.227, 16.383], [9.895, 2.36, 11.918], [4.849, 9.627, 13.584], [4.402, 0.719, 20.032], [1.654, 4.264, 20.095], [3.411, 9.709, 18.317], [8.846, 9.628, 19.438], [9.247, 9.638, 17.166]]}, "run_times": ["melt and quench of 2 cells with the learned potential PET-MAD, 64 runs (164 atoms): 2,017 to 5,329 s each on 4 vCPUs (AMD EPYC, Intel Xeon).", "r²SCAN relaxation, 128 runs (164 atoms): 129 to 757 s each on 16 vCPUs (AMD EPYC, Intel Xeon).", "HSE06 single point, 4 runs (164 atoms): 446 to 732 s each on 16 vCPUs (AMD EPYC, Intel Xeon)."]}